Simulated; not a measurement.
{"formula": "Ru7IrO16", "space_group": "Immm", "property": "effective masses", "method": {"name": "HSE06 without spin–orbit coupling or phonons, as the bare bands' conductivity masses, averaged over each edge's carriers at 300 K", "program": "dft"}, "notes": ["The calculated cell is nearly 4 copies of a smaller one. That folds the bands, so the next band can be the same one, brought from another wavevector.", "Holes at 300 K, from the DFT code's levels in HSE06, without spin–orbit coupling, which isn't set up here for magnets. The sums are on a k-mesh of 5,632 points, which is filled where there are carriers. HSE06's levels were found at 554 distinct points, and give a gap of 0.44 eV.", "Spin–orbit coupling on its heavy atoms can change the masses markedly.", "The remaining notes are on the crystal's structure and ground state.", "Without a U, r²SCAN can turn an insulating oxide or halide with moments into a metal.", "The magnetic orders were compared without spin–orbit coupling, which is strong on Ru, and can change which is lowest.", "r²SCAN can give a metal moments that are too large, or that the real one lacks, and can choose the wrong order."], "caution": "Some of these results are doubtful; see the notes after them.", "structure": {"cell": {"a": 6.351, "b": 6.353, "c": 12.48}, "sites": [["Ru", "2a", 0, 0, 0], ["Ru", "4i", 0, 0, 0.2495], ["Ru", "4j", 0.5, 0, 0.1246], ["Ru", "4j", 0.5, 0, 0.3746], ["Ir", "2c", 0.5, 0.5, 0], ["O", "4e", 0.3042, 0, 0], ["O", "4f", 0.1944, 0.5, 0], ["O", "8l", 0, 0.1956, 0.1251], ["O", "8l", 0, 0.1943, 0.3746], ["O", "8m", 0.3055, 0, 0.2497]], "relaxed_in": "r²SCAN", "starting_structure": "an ordered model of a disordered alloy, made by putting other elements into a structure from the Materials Project or the Crystallography Open Database and relaxing it with the learned potential PET-OMat"}, "values": {"electron_mass_mₑ": 0.59, "electron_mass_in_the_lightest_direction_mₑ": 0.36, "electron_mass_in_the_heaviest_direction_mₑ": "over 50", "electron_density_of_states_mass_mₑ": 1.3, "effective_density_of_conduction_states_at_300_K_per_cm3": 3.5e+19, "hole_mass_mₑ": 0.82, "hole_mass_in_the_lightest_direction_mₑ": 0.51, "hole_mass_in_the_heaviest_direction_mₑ": 1.5, "hole_density_of_states_mass_mₑ": 0.59, "effective_density_of_valence_states_at_300_K_per_cm3": 1.1e+19}, "ground_state": {"method": "r²SCAN", "program": "dft", "energy_above_hull_meV_per_atom": 0, "magnetic_order": "ferrimagnetic"}, "notes_on_the_results": {"notes": ["Electrons at 300 K, from the DFT code's levels in HSE06, without spin–orbit coupling, which isn't set up here for magnets. The sums are on a k-mesh of 3,200 points, which is filled where there are carriers. HSE06's levels were found at 154 distinct points, and give a gap of 0.44 eV.", "Over all their valleys, the conductivity mass is 0.36 mₑ along b, 0.43 along c and 83 along a, with a harmonic mean of 0.59. The density-of-states mass is 1.25 mₑ, and so the complexity factor is 3.1, which is that mass over the conductivity mass's harmonic mean in all three directions, both unrounded, to the power 3/2. Among the calculated states within 0.1 eV of the edge, the next band of its spin lies at least 0.56 eV higher at the same wavevector.", "A mass over 50 mₑ is only rough.", "The electrons' edge is of the minority spin. The density-of-states mass is that of one band with both spins which would hold as many carriers. In these bands the largest site moment is 1.07 μB, against r²SCAN's 0.70 μB. The masses are averaged over any magnetic domains, with the moments held in their order, which a real crystal may have lost at 300 K.", "The least direct gap is only 0.44 eV. Light masses often go nearly as that gap, and then share HSE06's error in it. Their mean at 300 K can be well above the mass at the edge itself.", "Over all their valleys, the conductivity mass is 0.51 mₑ along b, 0.98 along a and 1.51 along c, with a harmonic mean of 0.82. The density-of-states mass is 0.59 mₑ, and so the complexity factor is 0.6, which is that mass over the conductivity mass's harmonic mean in all three directions, both unrounded, to the power 3/2. Among the calculated states within 0.1 eV of the edge and the valleys within 0.2 eV, the next band of its spin lies at least 0.28 eV lower at the same wavevector.", "HSE06 can misplace one valley against another by 0.1 eV. The assured values, the least that are left with any one moved that far, though none beyond 0.2 eV is moved towards the edge, are 0.49 mₑ for the density-of-states mass and 0.6 for the complexity factor. With such a move either way, of the farther valleys too, or with none, the conductivity mass is estimated at 0.41 to 1.10 mₑ in whichever direction is then lightest, and 1.23 to 12.8 in the heaviest.", "The holes' edge is of the minority spin. The density-of-states mass is that of one band with both spins which would hold as many carriers. In these bands the largest site moment is 1.07 μB, against r²SCAN's 0.70 μB. The masses are averaged over any magnetic domains, with the moments held in their order, which a real crystal may have lost at 300 K.", "HSE06's run for the gap ends with other moments than the ground state's: the net moment per formula unit goes from 0.63 to 1.00 μB.", "HSE06 can hold up moments and open a false gap in a compound of a 4d or 5d metal that is really a metal, as many ruthenates and molybdates are."], "on_the_method": {"known_error": "We have no test on magnets or on so narrow a gap, and in our tests on 15 crystals without moments and with gaps over 1 eV, HSE06's electron masses were typically 10% from the measured ones, while holes' are less sure."}}, "run_times": {"this_property": ["HSE06 single point with band energies, 99 runs (24 atoms, 75 k-points, spin-polarised): from 1.9 min (bands at 2 k-points) to 6.3 min (bands at 8 k-points) on 16 vCPUs, summing to 4.8 h.", "PBEsol+U single point, 7 runs (24 atoms, 16 k-points, spin-polarised): 9 to 29 s each on 4 vCPUs, summing to 96 s.", "PBEsol+U search for the lowest filling of the orbitals (24 atoms, 16 k-points, spin-polarised, light settings): 2.5 min on 4 vCPUs (Intel Xeon).", "HSE06 single point with band energies (24 atoms, 75 k-points, bands at 15 k-points, spin-polarised): 13 min on 16 vCPUs (Intel Xeon).", "Together these used 80 vCPU-hours."]}}